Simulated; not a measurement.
{"series": "SiH(CH3)3* → Si(CH3)3* + H* on Mo(110)", "what_changes": "the layer that covers the face", "about": "These values are gathered from the members' own records, and the series may have further members that aren't given here. A pair of members is compared in the methods that have both. The methods disagree on it if two put it in opposite orders, each by more than any stated margin, and it's otherwise too close to tell if one is within that margin. Signs are counted likewise. A percentage is null where the mean size is within the margin. Agreement between methods doesn't show that they're right.", "quantities": [{"quantity": "the top above the free molecule, in eV", "methods_and_checks": ["Plane-wave PAW DFT. rev-vdW-DF2 made the structures and vibrations, from starts that learned potentials proposed, and r²SCAN+rVV10, optB88-vdW and RPBE are single points on those structures. optB88-vdW is close kin to rev-vdW-DF2, so their agreement shows little. RPBE has no dispersion, so it binds large fragments too weakly, to the slab and to each other. A star marks what is adsorbed. Energies are electronic, with no zero-point energy unless they say so. PET-MAD ran with D3 dispersion. A covered cell keeps its whole layer, and no barrier to getting through that is counted. Against 15 barriers of small molecules on Ru, Rh, Ir and NiAl, derived from measurements (three are those of functionals that match molecular beams, one of them RPBE), the mean absolute error was 0.41 eV (46% of the mean size) in rev-vdW-DF2, 0.50 (55%) in r²SCAN+rVV10, 0.35 (39%) in optB88-vdW and 0.16 (18%) in RPBE. On average rev-vdW-DF2 put the 7 from the gas 0.56 eV (77%) too low, the 5 splittings on the surface 0.29 eV (31%) too low and the 3 recombinations 0.28 eV (22%) too high. In rev-vdW-DF2, 29 differences between them of over 0.2 eV (0.87 on average) were 58% off, and 86% had the right sign. So rev-vdW-DF2 missed our pass mark (0.2 eV and 25%, with differences under 50% off and 85% right in sign). RPBE met it. Trends between faces are barely tested. No measured case had a halogen, a precursor or a large ligand, or was on Mo or a silicide. That check is of clean faces. Among spectators only two values were checked, water's binding among O on Ru and CO's barrier to burning among O on Rh (with 0.44 of a layer, against the measured 0.5), and the mean absolute error was 0.18 eV (20% of the mean size) in rev-vdW-DF2, 0.33 (37%) in r²SCAN+rVV10, 0.18 (21%) in optB88-vdW and 0.27 (30%) in RPBE. These are too few for a pass."], "members": [{"member": "(Cp)*, 4 in the cell, or 2.3 a nm² (Cp is cyclopentadienyl, C5H5)", "note": "Its own record lists doubts.", "rev-vdW-DF2": -0.61, "r²SCAN+rVV10": -0.74, "optB88-vdW": -0.69, "RPBE": 0.85}, {"member": "acac*, 4 in the cell, or 2.3 a nm² (acac is acetylacetonate, C5H7O2)", "note": "Its own record lists doubts. ", "rev-vdW-DF2": 0.11, "r²SCAN+rVV10": -0.04, "optB88-vdW": 0.06, "RPBE": 1.82}, {"member": "(CH3)3CN*, 5 in the cell, or 2.9 a nm²", "note": "The saddle's mode hardly changes the reacting Si–H distance, so it's mainly another motion, such as a turn, a slide or an approach to the slab. Its own record lists doubts.", "rev-vdW-DF2": 0.17, "r²SCAN+rVV10": -0.03, "optB88-vdW": 0.1, "RPBE": 2.27}, {"member": "N(CH3)2*, 5 in the cell, or 4.5 a nm²", "note": "Its own record lists doubts. ", "rev-vdW-DF2": 0.96, "r²SCAN+rVV10": 0.8, "optB88-vdW": 0.9, "RPBE": 2.97}, {"member": "Br*, 6 in the cell, or 5.3 a nm²", "note": "Its own record lists doubts. ", "rev-vdW-DF2": -0.29, "r²SCAN+rVV10": -0.44, "optB88-vdW": -0.3, "RPBE": 1.19}, {"member": "I*, 6 in the cell, or 5.3 a nm²", "note": "Its own record lists doubts.", "rev-vdW-DF2": 0.26, "r²SCAN+rVV10": 0.13, "optB88-vdW": 0.31, "RPBE": 1.92}, {"member": "CH3*, 8 in the cell, or 7.1 a nm²", "note": "Its own record lists doubts.", "rev-vdW-DF2": 0.15, "r²SCAN+rVV10": 0.0, "optB88-vdW": 0.17, "RPBE": 1.72}, {"member": "Cl*, 9 in the cell, or 8.0 a nm²", "note": "Its own record lists doubts. ", "rev-vdW-DF2": 0.3, "r²SCAN+rVV10": 0.19, "optB88-vdW": 0.3, "RPBE": 1.91}, {"member": "F*, 12 in the cell, or 10.7 a nm²", "note": "Its own record lists doubts. ", "r²SCAN+rVV10": -0.92, "optB88-vdW": -0.98, "RPBE": 0.12}, {"member": "O*, 12 in the cell, or 10.7 a nm²", "note": "Its own record lists doubts. ", "r²SCAN+rVV10": -0.38, "optB88-vdW": -0.33, "RPBE": 1.17}, {"member": "Si*, 12 in the cell, or 10.7 a nm²", "note": "Its own record lists doubts.", "rev-vdW-DF2": -0.28, "r²SCAN+rVV10": -0.38, "optB88-vdW": -0.3, "RPBE": 0.52}]}]}